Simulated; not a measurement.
{"formula": "Ce2MgCu2", "space_group": "P4/mbm", "property": "Bader charges", "method": {"name": "r²SCAN, with Bader's analysis of the density", "program": "our DFT code", "known_error": "In our tests on over 100 crystals, our DFT code's and VASP's mean charges of an element differed by 0.01 e in the median, and by about 0.3 e at most, in perchlorates, where our DFT code's match a calculation with all the electrons."}, "notes": ["A Bader charge is not an oxidation state: in a salt it's usually smaller, and in an alloy it also counts how the atoms share the space.", "Our own script averages the atoms' charges, and gives any maximum of the density on a bond between two like atoms of a non-metal or metalloid to those atoms.", "Electrons between the atoms, as in an electride, count as an atom's unless the density has a maximum there.", "The remaining notes are on the crystal's structure and ground state.", "r²SCAN leaves the 4f electron of trivalent Ce at the Fermi level, which can make an insulator a metal. A partly filled 4f shell has several states in r²SCAN, and a calculation can end in one that is up to 0.1 eV per atom above the lowest.", "r²SCAN can give a metal moments that are too large, or that the real one lacks, and can choose the wrong order."], "values": {"mean_charges_e": {"Ce": 1.15, "Mg": 0.67, "Cu": -1.48}, "mean_basin_volumes_Å3": {"Ce": 24.2, "Mg": 16.4, "Cu": 26.1}}, "structure": {"cell": {"a": 7.893, "c": 3.756}, "sites": [["Ce", "4g", 0.1707, 0.6707, 0], ["Mg", "2b", 0, 0, 0.5], ["Cu", "4h", 0.3808, 0.8808, 0.5]], "relaxed_in": "r²SCAN", "starting_structure": "a calculated one from the Materials Project"}, "ground_state": {"method": "r²SCAN", "program": "our DFT code", "energy_above_hull_meV_per_atom": 0, "magnetic_order": "antiferromagnetic"}, "run_times": {"this_property": ["Our DFT code, r²SCAN single point with Bader charges (20 atoms, 256 k-points, spin-polarised): 19 min on 16 vCPUs (AMD EPYC)."]}}